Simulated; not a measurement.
{"formula": "ErWC2", "space_group": "Pnma", "property": "electric field gradients and quadrupole couplings", "method": {"name": "r²SCAN", "program": "our DFT code", "known_error": "In our tests on 74 crystals, 83 quadrupole couplings of various elements lay typically 10% from the measured ones, and within 25% four times in five, though small ones can be far off."}, "notes": ["The gradients are for atoms at rest. Vzz is the tensor's principal value of largest size. A site's number counts its element's sites in the structure's order.", "Spin–orbit coupling is left out, which can move the gradients at and beside W. In our tests it moved some heavy elements' by next to nothing, and Bi's in Bi₂Se₃ by over half.", "We haven't compared a gradient at W with measurement, so the known error doesn't cover it.", "In our tests on five metals of lanthanides with 4f in the core, each relaxed in both codes, our DFT code's and VASP's gradients at atoms other than the lanthanide and Pt differed by up to a quarter, and small ones and their asymmetries by more.", "The remaining notes are on the crystal's structure and ground state.", "Er is calculated as trivalent, with its 4f electrons held in the core, so their moment and levels are left out. Its PAW file is pslibrary's, regenerated with an added f projector that was set by agreement with VASP.", "The ground state's values with spin–orbit coupling are our DFT code's without it, plus the changes that VASP finds in r²SCAN, since our DFT code can't add it with our PAW files that hold 4f electrons in the core."], "caution": "Some of these results are doubtful; see the notes after them.", "structure": {"cell": {"a": 5.68, "b": 3.338, "c": 10.725}, "sites": [["Er", "4c", 0.0866, 0.25, 0.1372], ["W", "4c", 0.4011, 0.25, 0.8891], ["C", "4c", 0.1586, 0.25, 0.7529], ["C", "4c", 0.2259, 0.25, 0.4848]], "relaxed_in": "r²SCAN", "starting_structure": "a calculated one from the Materials Project"}, "values": {"sites": {"Er": {"Vzz_1e21_V_per_m2": null}, "W": {"Vzz_1e21_V_per_m2": 20.4, "asymmetry": 0.42}, "C1": {"Vzz_1e21_V_per_m2": -2.01, "asymmetry": 0.01, "Vzz_axis": "towards a neighbouring W"}, "C2": {"Vzz_1e21_V_per_m2": 1.03, "asymmetry": 0.47, "Vzz_axis": "at 67° to its shortest bond (to W)"}}}, "ground_state": {"method": "r²SCAN", "program": "our DFT code", "energy_above_hull_meV_per_atom": 0, "magnetic_order_without_4f_moments": "none"}, "notes_on_the_results": {"notes": ["In 10²¹ V/m², Vzz comes out as −2.44 (asymmetry 0.37) at Er. That isn't given as a value, since the 4f electrons are frozen as a round shell, which leaves out their own gradient.", "By Löwdin's projections, C1's p orbital along the axis of Vzz holds 1.19 electrons, and the two across it 1.08 each on average; C2's p orbital along the axis of Vzz holds 1.08 electrons, and the two across it 1.16 each on average. These counts move charge from anions to cations, so they compare only between sites with like neighbours, and to about 0.03 electron. In our tests an imbalance of under 0.2 electron followed the gradient poorly.", "At W, a coarser mesh of k-points may change the gradient by up to a quarter, or by 0.04 × 10²¹ V/m² where it is small."]}, "run_times": {"this_property": ["Our DFT code, r²SCAN single point with electric field gradients, 2 runs (16 atoms): 15 s (896 k-points) and 15 s (462 k-points) on 16 vCPUs (AMD EPYC).", "Our DFT code, r²SCAN single point (16 atoms, 462 k-points): 17 s on 16 vCPUs (AMD EPYC).", "Together these used 13 vCPU-minutes."]}}